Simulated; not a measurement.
{"formula": "RbNaMg2As2", "space_group": "P4mm", "property": "refractive index and optical absorption", "method": {"name": "r²SCAN+rVV10 by independent particles, moved to HSE06's gap, without excitons, local fields, phonons or spin–orbit coupling", "program": "dft", "known_error": "In our tests on 54 crystals with direct gaps over 1.2 eV, it missed the refractive index measured below the gap by 3% on average, while Abbe numbers were about a quarter too high, and absorption near the edge was often only half the measured."}, "notes": ["The onsets share the error of HSE06's gap. In our tests on 150 semiconductors to which it gave 1 to 4 eV, HSE06 missed the measured gap by 0.3 eV on average, and was up to about 1 eV too narrow in ionic ones.", "The remaining notes are on the crystal's structure and ground state.", "The gap in r²SCAN+rVV10 is typically 20 to 30% too narrow, by our tests."], "caution": "Some of these results are doubtful; see the notes after them.", "values": {"refractive_index_at_long_wavelengths": 2.61, "electronic_permittivity": 6.82, "refractive_index_at_589_nm": 3.02, "refractive_index_at_589_nm_by_polarisation": {"across c": 2.94, "along c": 3.19}, "birefringence_at_long_wavelengths": 0.008, "birefringence_at_589_nm": 0.254, "abbe_number": null, "onset_of_direct_absorption_at_1_per_μm_eV": 1.59, "onset_above_band_gap_eV": 0.1, "onset_of_direct_absorption_at_10_per_μm_eV": 2.73, "direct_absorption_at_589_nm_per_μm": 4.6, "efficiency_of_an_ideal_solar_cell_0.5_μm_thick_by_direct_absorption_percent": 27.6}, "structure": {"cell": {"a": 4.47, "c": 7.922}, "sites": [["Rb", "1a", 0, 0, 0], ["Na", "1b", 0.5, 0.5, 0.3125], ["Mg", "2c", 0.5, 0, 0.6262], ["As", "1a", 0, 0, 0.4315], ["As", "1b", 0.5, 0.5, 0.8108]], "relaxed_in": "r²SCAN+rVV10", "starting_structure": "a calculated one from the Open Quantum Materials Database"}, "ground_state": {"method": "r²SCAN+rVV10", "program": "dft", "energy_above_hull_meV_per_atom": 32, "magnetic_order": "none"}, "notes_on_the_results": {"notes": ["Every transition is moved up by 0.19 eV, which makes the least direct gap 1.55 eV, as in HSE06. The band gap in HSE06 is 1.50 eV, and without phonons nothing is absorbed between the two.", "The transition across r²SCAN+rVV10's least direct gap, at Γ, is allowed: its Kane energy 2|p|²/m is 5.02 eV, as a mean over polarisations (7.5 across c and 0.00 along c). That is summed over the 2 transitions within about 0.03 eV of the lowest.", "Some polarisation reaches 1 per μm at 1.57 eV, and at 2.05 eV all of them do, a spread of 0.47 eV. By axis, it is first reached at 1.57 eV across c and 2.05 eV along c.", "Up to 9 eV, the mean ε₂, smoothed by 0.1 eV, has peaks of 6.1 at 3.1 eV, 12 at 3.9 eV and 11 at 5.1 eV.", "Light of 589 nm lies above the direct gap, so the index there is the real part of a complex one, which we haven't tested and which can change fast with the wavelength. The mean index rises by 0.1853 from 656 to 486 nm, for an Abbe number of 10.9, which doesn't count, since the crystal absorbs at or near those wavelengths.", "Sunlight (AM1.5G) offers 29.1 mA/cm² above the band gap of 1.50 eV, of which a film 500 nm thick on a mirror, with no reflection at its front, absorbs 25.0 by direct transitions. With only the radiative loss of a perfect absorber with that gap, a film's efficiency would be 27.6%.", "Spin–orbit coupling, which is left out, narrows the band gap by 0.08 eV, and may move the onsets by as much."]}, "run_times": {"this_property": ["HSE06 single point with band energies (6 atoms, 108 k-points, bands at 2 k-points): 10 s on 16 vCPUs (AMD EPYC).", "r²SCAN+rVV10 single point with independent-particle optics (6 atoms, 100 k-points, 50-point k-mesh for the optics, 64 bands, k·p interpolation between the k-points): 43 s on 4 vCPUs (Intel Xeon).", "r²SCAN+rVV10 single point with independent-particle optics (6 atoms, 100 k-points, 1 k-point for the optics, 10 empty bands): 19 s on 4 vCPUs (Intel Xeon).", "Together these used 6.8 vCPU-minutes."]}}